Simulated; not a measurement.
{"formula": "Zn(NO3)2·2H2O", "space_group": "P2_1/c", "property": "one free layer's structure and bands, and the energy to peel it off the crystal", "method": {"name": "r²SCAN+rVV10, with HSE06 for the gap that is marked so", "program": "dft", "known_error": "In our tests its exfoliation energies lay within the wide scatter of measurements for three crystals and 35% under the one measurement for a fourth, the gaps of 11 monolayers were on average a fifth narrower than tunnelling spectra give on a substrate (which itself narrows them), and the ionisation energies of three dichalcogenides were within 0.15 eV of the usual values on a substrate, so that with the narrow gaps their affinities came out 0.4 to 0.6 eV too large, while wide-gap BN's ionisation energy was 1.5 eV too small. Those tests were all without HSE06."}, "notes": ["The layers touch through hydrogen atoms and may be held by hydrogen bonds, which hold none of the crystals in our tests.", "The layer's values leave out spin–orbit coupling.", "The shortest contact between the crystal's layers is H–O.", "The layer was relaxed with about 14 Å of vacuum between its images, keeping its symmetry, and wasn't tested for distortions or unstable vibrations. Its cell is converged to about 0.3% by its stress, with any steps made between relaxations in fixed cells.", "The space group and the ground state are the bulk crystal's, as are the sizes of the errors in the later notes, though their warnings about the method hold for the layer too.", "The remaining notes are on the crystal's structure and ground state.", "The gap in r²SCAN+rVV10 is typically 20 to 30% too narrow, by our tests."], "caution": "Some of these results are doubtful; see the notes after them.", "structure": {"free_layer": {"layer_group_in_its_standard_setting": "p2_1/b11", "cell": {"a": 6.009, "b": 8.076, "gamma": 90.0}, "columns": ["element", "x", "y", "height_Å"], "atoms": [["Zn", 0.0, 0.0, 0.0], ["Zn", 0.5, 0.5, 0.0], ["N", 0.6414, 0.1906, -1.444], ["N", 0.8586, 0.6906, -1.444], ["N", 0.1414, 0.3094, 1.444], ["N", 0.3586, 0.8094, 1.444], ["H", 0.1568, 0.9172, -2.159], ["H", 0.3432, 0.4172, -2.159], ["H", 0.1691, 0.3942, -1.04], ["H", 0.3309, 0.8942, -1.04], ["H", 0.6691, 0.1058, 1.04], ["H", 0.8309, 0.6058, 1.04], ["H", 0.6568, 0.5828, 2.159], ["H", 0.8432, 0.0828, 2.159], ["O", 0.5688, 0.2526, -2.464], ["O", 0.9312, 0.7526, -2.464], ["O", 0.7301, 0.5674, -1.492], ["O", 0.7699, 0.0674, -1.492], ["O", 0.2367, 0.978, -1.466], ["O", 0.2633, 0.478, -1.466], ["O", 0.5884, 0.247, -0.285], ["O", 0.9116, 0.747, -0.285], ["O", 0.0884, 0.253, 0.285], ["O", 0.4116, 0.753, 0.285], ["O", 0.7367, 0.522, 1.466], ["O", 0.7633, 0.022, 1.466], ["O", 0.2301, 0.9326, 1.492], ["O", 0.2699, 0.4326, 1.492], ["O", 0.0688, 0.2474, 2.464], ["O", 0.4312, 0.7474, 2.464]], "relaxed_in": "r²SCAN+rVV10"}, "bulk_crystal": {"cell": {"a": 5.575, "b": 5.9, "c": 8.422, "beta": 90.69}, "sites": [["Zn", "2a", 0, 0, 0], ["N", "4e", 0.2541, 0.148, 0.3021], ["H", "4e", 0.2054, 0.6665, 0.1079], ["H", "4e", 0.4119, 0.7197, 0.5165], ["O", "4e", 0.0485, 0.111, 0.2423], ["O", "4e", 0.2406, 0.7551, 0.5092], ["O", "4e", 0.266, 0.2365, 0.93], ["O", "4e", 0.4366, 0.0765, 0.2416]], "relaxed_in": "r²SCAN+rVV10", "starting_structure": "a calculated one from the Alexandria database"}}, "values": {"exfoliation_energy_meV_per_Å2": 32.0, "exfoliation_energy_meV_per_atom": 53, "exfoliation_energy_without_relaxing_the_layer_meV_per_Å2": 41.4, "layer_band_gap_eV": 3.9, "layer_gap_is_direct": false, "layer_least_direct_gap_eV": 4.03, "layer_valence_top_at": "Γ", "layer_conduction_bottom_at": "S", "layer_band_gap_hse06_eV": 5.45, "layer_ionisation_energy_eV": 7.6, "layer_electron_affinity_eV": 3.69, "layer_magnetic_order": "none", "layer_thickness_between_outermost_nuclei_Å": 4.93, "layer_strain_when_freed_percent": {"least": -4.1, "greatest": 1.8}, "layer_spacing_in_the_crystal_Å": 5.57, "shortest_contact_between_layers_Å": 1.85}, "ground_state": {"method": "r²SCAN+rVV10", "program": "dft", "energy_above_hull_meV_per_atom": 0, "magnetic_order": "none"}, "notes_on_the_results": {"notes": ["The layer changes its shape when it's freed, with atoms moving by up to 0.7 Å.", "Where the edges lie is less sure than the gap, since other valleys may come close.", "In HSE06, by the DFT code, at the same positions and without spin–orbit coupling, the layer's gap is 5.45 eV, indirect by 0.14 eV. The nitrate ion also absorbs light near 4.1 eV, by an excitation within the ion, which a band gap leaves out (in water at 303 nm: Holliman et al., 2017, Sci. Rep. 7, 11105). The crystal's gap in HSE06 is 5.42 eV."]}, "run_times": {"this_property": ["r²SCAN+rVV10 single point, 16 runs (30 atoms): from 5 s to 25 s (both of those: 60 k-points) on 16 vCPUs, summing to 2.5 min.", "r²SCAN+rVV10 relaxation in a fixed cell, 9 runs (30 atoms): from 12 s (12 k-points, cell with vacuum, 5 steps) to 35 s (60 k-points, 11 steps) on 16 vCPUs (Intel Xeon), summing to 3.2 min.", "r²SCAN+rVV10 single point with band energies, 2 runs (30 atoms, 12 k-points, cell with vacuum): 20 s (bands at 32 k-points) and 34 s (bands at 58 k-points) on 16 vCPUs (Intel Xeon).", "HSE06 single point with band energies (30 atoms, 9 k-points, bands at 1 k-point, cell with vacuum): 35 s on 32 vCPUs (Intel Xeon).", "HSE06 single point with band energies (30 atoms, 24 k-points, bands at 2 k-points): 19 s on 16 vCPUs (Intel Xeon).", "Together these used 2.2 vCPU-hours."]}}